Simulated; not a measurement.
{"series": "The residual resistivity of Ir (fcc) with Al on sites of Ir", "what_changes": "their number", "about": "These values are gathered from the members' own records, and the series may have further members that aren't given here. A pair of members is compared in the methods that have both. The methods disagree on it if two put it in opposite orders, each by more than any stated margin, and it's otherwise too close to tell if one is within that margin. Signs are counted likewise. A percentage is null where the mean size is within the margin. Agreement between methods doesn't show that they're right.", "quantities": [{"quantity": "the residual resistivity, in µΩ·cm", "methods_and_checks": ["The Kubo–Greenwood formula on plane-wave DFT in VASP, with our own extrapolation from an added scattering rate η to none, in three random supercells of about 200 sites, with their atoms at rest after relaxations by a learned potential and then PBEsol. The cells' scatter leaves a value unsure by several per cent or more, in all the methods alike, so close members' order is unsure. We didn't calculate whether a crystal would hold so much disorder. We compared about 680 of our results with about 3 defects for each 100 sites, in PBEsol, with the dilute limit by another method and program, which they needn't match exactly. In hosts with ample carriers, about 530 defects with no spin gave a median of 0.99 times that limit, with four fifths between 0.78 and 1.22 times, and all between 0.3 and 2.5. Another 70 weak scatterers, whose limit is under 5 µΩ·cm, gave 0.8 to 2.3 times, and 34 that were run with spin 0.2 to 1.9. In semimetals and other hosts with few carriers, 46 gave 0.1 to 3.3 times. That leaves out the cases that we call unresolved and ten whose guests lay in another place, and no larger amount was compared. The functionals share these errors, so their spread is no bound on them. This method narrowly passed its lab check on crystals. r²SCAN (or PBEsol, for three with moments) was off by a factor of 1.32 on average, where our limit for passing is 1.35, against the measured residual resistivities of 21 crystals with 2 to 26% of vacancies or solutes. It gave 0.6 to 1.3 times the measured value, but 3.5 times for one nitride whose perfect crystal is unstable. It put in the right order all ten pairs that differ only in amount, and whose measured values differ by over 20%. None had interstitials or exchanged atoms, and none was of NiAl, TiN, Ru, Mo, Rh or Ir."], "members": [{"member": "2.9 for each 100 of all its sites", "note": "Spin–orbit coupling, which these values lack, raised the resistivity of a lone defect of their sort by 15% in our other runs.", "r²SCAN": 10.9, "PBEsol": 11.2, "LDA": 11.1}, {"member": "5.8 for each 100 of all its sites", "note": "Spin–orbit coupling, which these values lack, raised the resistivity of a lone defect of their sort by 15% in our other runs.", "r²SCAN": 23.5, "PBEsol": 23.5, "LDA": 23.3}, {"member": "12.0 for each 100 of all its sites", "note": "Spin–orbit coupling, which these values lack, raised the resistivity of a lone defect of their sort by 15% in our other runs.", "r²SCAN": 52.6, "PBEsol": 51.1, "LDA": 50.6}], "agreement": {"margin": 2.0, "all methods": {"on_each_member's_sign": {"agree": 3, "disagree": 0}, "on_each_pair's_order": {"agree": 3, "disagree": 0}}, "PBEsol against r²SCAN": {"on_each_member's_sign": {"agree": 3, "disagree": 0}, "on_each_pair's_order": {"agree": 3, "disagree": 0}, "mean_difference": -0.4, "mean_absolute_difference_as_percent_of_the_mean_size": 2.1, "mean_absolute_difference_in_changes_between_members_as_percent_of_their_mean_size": 4.3}, "LDA against r²SCAN": {"on_each_member's_sign": {"agree": 3, "disagree": 0}, "on_each_pair's_order": {"agree": 3, "disagree": 0}, "mean_difference": -0.667, "mean_absolute_difference_as_percent_of_the_mean_size": 2.8, "mean_absolute_difference_in_changes_between_members_as_percent_of_their_mean_size": 5.3}}}]}